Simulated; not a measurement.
{"formula": "CaGeSi", "space_group": "R-3m", "property": "optical response and colour of a metal", "method": {"name": "r²SCAN", "program": "dft", "known_error": "In our tests on 21 metals, its reflectance near 633 nm missed the measured one by 4 percentage points in the median, but by 19 to 28 in copper, TiN and AuAl₂, and in an earlier test by 38 in VN."}, "notes": ["The spectrum is that of independent particles, without local fields or spin–orbit coupling. The free electrons' damping isn't calculated, but taken as 0.1 eV. The transitions between bands are smeared by 0.1 eV, and their lifetimes, which would smooth peaks and dips, are left out.", "A reflectance is a flat surface's at normal incidence, and the colour is that of its mirror reflection in daylight. They and ε are means over polarisations. The film is free-standing and has that mean ε, and the sunlight is AM1.5G. The sphere is far smaller than the wavelength, and a value for a range is a mean over photon energy.", "The lowest plasmon is taken as the first energy at which ε₁ rises through zero with an ε₂ under 2, or under 5 if that zero is sharp. The strongest peak of energy loss can lie far higher."], "caution": "The crystal's structure or ground state is in some doubt; see the notes after the results.", "structure": {"cell": {"a": 3.9, "c": 31.569}, "sites": [["Ca", "3a", 0, 0, 0], ["Ca", "3b", 0, 0, 0.5], ["Ge", "6c", 0, 0, 0.0998], ["Si", "6c", 0, 0, 0.4006]], "relaxed_in": "r²SCAN", "starting_structure": "a calculated one from the Alexandria database"}, "values": {"unscreened_plasma_energy_of_free_electrons_eV": 1.95, "least_unscreened_plasma_energy_over_polarisations_eV": 1.68, "polarisation_of_plasmon_and_onset": "along c", "lowest_plasmon_eV": 0.64, "interband_onset_eV": 0.8, "width_of_clear_window_above_plasmon_eV": 0.16, "reflectance_percent": {"450 nm": 50, "550 nm": 45, "633 nm": 42, "650 nm": 42}, "permittivity_at_633_nm": {"ε1": 19, "ε2": 8.9}, "interband_ε2": {"0.5 eV": 0.13, "0.75 eV": 0.3, "1 eV": 1.4, "1.25 eV": 2.9, "1.5 eV": 3.8, "2 eV": 9.2, "3 eV": 21, "5 eV": 11}, "colour_CIELAB": {"L*": 73, "a*": -1, "b*": -5, "C*": 6}, "sunlight_absorbed_by_an_opaque_piece_percent": 60, "daylight_through_a_10_nm_film_percent": 27, "width_of_hyperbolic_range_eV": 0.1, "absorption_of_a_small_sphere_in_water_um2_per_um3": {"400 to 700 nm": 7.2, "700 to 1350 nm": 1.5}, "mean_interband_ε2_from_800_to_2500_nm": 1.7}, "ground_state": {"method": "r²SCAN", "program": "dft", "energy_above_hull_meV_per_atom": 21, "magnetic_order": "none"}, "notes_on_the_results": {"notes": ["The free electrons' plasma energy is 1.95 eV (1.7 across c and 2.4 along c). The plasmon is given for light polarised along c, where the crystal conducts best. With the transitions between bands, the lowest plasmon lies at 0.64 eV, where that polarisation's ε₁ rises through zero and ε₂, with the free electrons' part, is 2.3. With such a loss a zero counts only if its width is under a fifth of its energy, and this one's width is 0.09 eV, which depends on the assumed damping. By axis, the lowest plasmons are: none under 8 eV (a zero at 0.42 eV is too damped) across c and 0.64 eV along c.", "Up to 8 eV, the mean ε₂ of the transitions between bands has a local peak of 24 at 2.8 eV. For light polarised along c, the ε₂ of the transitions between bands first reaches 1 at 0.80 eV. It stays under 1 from the plasmon up to 0.80 eV, which is a clear window of 0.16 eV.", "At 633 nm, depending on the polarisation, it reflects 44% across c and 37% along c, a contrast of 8 points by the unrounded values.", "Between 0.5 and 5 eV, a small sphere of it in water absorbs with its most prominent peak at 0.58 eV, where its cross-section for each volume is 7.5 μm² per μm³ and ε is −3.2 + 3.0i for the polarisation that absorbs most. By 5 eV that cross-section has risen further, to 57. The sphere's plasmon needs ε₁ near −3.5 and a small ε₂.", "From 0.48 eV to 0.58 eV the crystal is hyperbolic: ε₁ is negative for one polarisation and positive for another, and in both larger in size than ε₂. The loss matters least at 0.51 eV, where ε is 4.7 + 2.2i across c and −8.4 + 4.3i along c. Its lower end is set by the positive ε₁, and just beyond it ε is 2.8 + 2.8i across c. Its upper end is set by the negative ε₁, and just beyond it ε is −2.6 + 2.8i along c.", "The remaining notes are on the crystal's structure and ground state.", "Another structure of this formula, one from OQMD in space group R-3m too but with its atoms arranged differently, lies 11 meV per atom below the crystal."]}, "run_times": {"this_property": ["r²SCAN single point with independent-particle optics (6 atoms, 578 k-points, 289-point k-mesh for the optics, 79 bands, k·p interpolation between the k-points): 57 s on 4 vCPUs (Intel Xeon)."]}}